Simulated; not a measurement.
{"formula": "Mg2ZnN2", "space_group": "C2/m", "property": "lattice thermal conductivity", "of": {"temperature_K": 600}, "method": {"name": "the phonons' Boltzmann equation with three-phonon, four-phonon and isotope scattering, and wave-like tunnelling between branches, on forces from r²SCAN", "program": "The DFT code, phono3py 4.13 and FourPhonon 1.3, with our own scripts for the force constants", "known_error": "In our test of r²SCAN near 300 K on 7 crystals with such strongly damped phonons, it was typically a factor of 1.4 from the measured value, and mostly too low."}, "notes": ["Mg and Zn are ordered here on sites with like surroundings, over which a real sample may mix them at random. The conductivity is the ordered model's. Scattering by disorder is left out, so the disordered alloy's may be several times lower, above all where it mixes unlike masses.", "The conductivity is a mean over directions, for the perfect lattice as it is at 0 K, whether or not that survives to this temperature.", "The force constants were fitted to the forces in 142 randomly displaced supercells, with Born charges found by perturbation theory with r²SCAN.", "The strongest bonds set the cubic forces' share, which says little of a loosely held atom.", "The carriers' medians are weighted by the heat that each mode carries, and that of the free path needn't be the product of the other two. These medians follow whichever modes still carry the heat, so more scattering can raise them.", "Branches are counted from the lowest at each wavevector.", "The phonons' mesh has 910 wavevectors, and a listed mode's share of the heat is that of all its equivalent wavevectors together. The modes nearest Γ also stand for the longer waves that the mesh misses, so their shares, and those of the lowest frequencies, depend on the mesh. The four-phonon rates are sampled at random, so the lifetime and share of a mode that is scattered mostly that way can be far off.", "Tunnelling between branches is in the conductivity, and is left out of the shares of the heat and of the medians.", "An element's sites are numbered in the order in which the structure lists them.", "Wavevectors q are in the reciprocal axes of the conventional cell."], "caution": "Some of these results are doubtful; see the notes after them.", "structure": {"cell": {"a": 11.135, "b": 3.872, "c": 7.379, "beta": 123.53}, "sites": [["Mg", "4i", 0.0535, 0, 0.2299], ["Mg", "4i", 0.3368, 0, 0.999], ["Zn", "4i", 0.3595, 0, 0.3826], ["N", "4i", 0.18, 0, 0.0995], ["N", "4i", 0.476, 0, 0.6911]], "relaxed_in": "r²SCAN", "starting_structure": "a calculated one from the Alexandria database"}, "values": {"conductivity_W_per_m_K": 4.3, "conductivity_by_axis_W_per_m_K": {"a": 4.1, "b": 4.5, "c": 4.2}, "isotopically_pure_conductivity_W_per_m_K": 4.3, "conductivity_in_100_nm_grains_W_per_m_K": 3.0, "conductivity_by_axis_within_one_100_nm_grain_W_per_m_K": {"a": 2.6, "b": 3.5, "c": 2.7}, "frequency_below_which_heat_is_carried_in_100_nm_grains_cm-1": {"50%": 86, "90%": 407}, "percent_of_heat_by_the_lowest_three_branches_in_100_nm_grains": 60, "lattice_thermal_diffusivity_mm2_per_s": 1.5, "isochoric_heat_capacity_MJ_per_m3_K": 2.9, "heat_carriers": {"median_free_path_nm": 31, "median_speed_km_per_s": 3.8, "median_lifetime_ps": 7.4, "percent_of_heat_capacity_that_carries_half_the_heat": 0.35}, "frequency_below_which_heat_is_carried_cm-1": {"50%": 67, "90%": 352}, "percent_of_heat_by_frequency_cm-1": {"0 to 50": 40, "50 to 100": 31, "100 to 150": 6, "150 to 200": 4, "200 to 250": 4, "250 to 300": 3, "300 to 350": 2, "350 to 400": 3, "400 to 450": 2, "over 450": 5}, "percent_of_heat_by_branch": {"1": 33, "2": 24, "3": 16, "4": 1, "5": 1, "6": 2, "7 to 30": 22}, "modes_that_carry_the_most_heat": [{"branch": 1, "at": "q = (1/5, 0, −1/7)", "equivalent_wavevectors": 2, "frequency_cm-1": 29, "speed_km_per_s": 4.1, "lifetime_ps": 93, "percent_of_heat": 5.2}, {"branch": 1, "at": "q = (1/5, 0, 0)", "equivalent_wavevectors": 2, "frequency_cm-1": 28, "speed_km_per_s": 4.0, "lifetime_ps": 80, "percent_of_heat": 4.4}, {"branch": 2, "at": "q = (0, 1/13, 0)", "equivalent_wavevectors": 2, "frequency_cm-1": 28, "speed_km_per_s": 4.1, "lifetime_ps": 66, "percent_of_heat": 3.7}, {"branch": 1, "at": "q = (0, 0, 1/7)", "equivalent_wavevectors": 2, "frequency_cm-1": 24, "speed_km_per_s": 3.2, "lifetime_ps": 95, "percent_of_heat": 3.3}, {"branch": 2, "at": "q = (1/5, 0, −1/7)", "equivalent_wavevectors": 2, "frequency_cm-1": 30, "speed_km_per_s": 5.2, "lifetime_ps": 32, "percent_of_heat": 2.9}, {"branch": 3, "at": "q = (0, 1/13, 1/7)", "equivalent_wavevectors": 4, "frequency_cm-1": 73, "speed_km_per_s": 7.0, "lifetime_ps": 8.7, "percent_of_heat": 2.5}, {"branch": 3, "at": "q = (1/5, 1/13, 0)", "equivalent_wavevectors": 4, "frequency_cm-1": 67, "speed_km_per_s": 6.1, "lifetime_ps": 10, "percent_of_heat": 2.2}, {"branch": 1, "at": "q = (0, 1/13, 0)", "equivalent_wavevectors": 2, "frequency_cm-1": 21, "speed_km_per_s": 3.4, "lifetime_ps": 56, "percent_of_heat": 2.1}], "heat_capacity_weighted_anharmonic_linewidth_percent_of_frequency": 5.3, "cubic_forces_at_classical_thermal_displacements_percent_of_harmonic": 23, "four_phonon_percent_of_heat_carrying_phonons_scattering": 16, "tunnelling_percent_of_conductivity": 14}, "ground_state": {"method": "r²SCAN", "program": "dft", "energy_above_hull_meV_per_atom": 67, "magnetic_order": "none"}, "notes_on_the_results": {"notes": ["The conductivity would be 18% higher without four-phonon scattering, and unchanged in the relaxation-time approximation.", "Our own correction for the longest sound waves, which phono3py's mesh samples poorly, gives 15% of the conductivity.", "The grains' walls are taken to scatter every phonon. The conductivity in grains includes 0.58 W/(m K) of tunnelling, which was calculated again with the walls' scattering added to the modes' widths. The values by axis within one grain include tunnelling.", "Tunnelling isn't calculated again for the mean values without four-phonon scattering and with one isotope of each element, but is held at 0.58 W/(m K).", "By the fitted force constants, the lowest optical mode at Γ is 107 cm⁻¹, moving the atoms mostly along b, with 95% of its kinetic energy on Zn; and the lowest mode of the waves that double the cell, at q = (0, 0, 1/2), is 75 cm⁻¹, moving the atoms mostly along b, with 57% of its kinetic energy on Mg (30% on Mg2 and 27% on Mg1), 33% on N (17% on N1 and 15% on N2) and 10% on Zn. A mode can be low because its atoms are heavy, so these shares needn't show which atom is held most loosely.", "At 600 K its phonons are strongly damped. Heat then also shifts their frequencies, which is left out, and can change the value by a third or more.", "A separate calculation of its harmonic spectrum, by frozen waves, found no imaginary mode at its own wavevectors.", "The remaining notes are on the crystal's structure and ground state.", "The crystal lies 67 meV per atom above another structure of this formula, one from our own calculations in space group I4/mmm.", "At its size, the gap in r²SCAN is typically 20 to 40% too narrow, by our tests, and can be under half the real one."]}, "run_times": {"this_property": ["Drawing of randomly displaced supercells: 2 s on 4 vCPUs (AMD EPYC).", "r²SCAN single point, 72 runs: from 7 s (50 atoms, 9 k-points) to 23 s (50 atoms, 32 k-points) on 16 vCPUs (AMD EPYC), summing to 12 min.", "r²SCAN single point, 74 runs: from 13 s (30 atoms, 12 k-points) to 29 s (50 atoms, 2×2×2 k-mesh) on 4 vCPUs (AMD EPYC), summing to 26 min.", "r²SCAN DFPT permittivity and Born charges with their ground state (10 atoms, 192 k-points, 720-point k-mesh for the density and further k-points of its own for the field's response): 63 s on 16 vCPUs (AMD EPYC).", "phono3py and FourPhonon, phonon Boltzmann transport with three-phonon scattering and randomly sampled four-phonon processes, after a fit of force constants to given forces (10 atoms, 910 three-phonon q-points): 6.4 min on 16 vCPUs (AMD EPYC).", "Together these used 6.9 vCPU-hours."]}}